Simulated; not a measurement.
{"formula": "Si", "space_group": "Fd-3m", "property": "vacancy", "of": {"defect": "Si vacancy", "charge": 0}, "method": {"name": "r²SCAN supercell, relaxed in a fixed cell", "program": "dft", "known_error": "In 25 pure metals the vacancy's energy was 0.3 eV from the measured one on average and up to 1.1 eV off, and five vacancies other than O's in compounds with a gap were 0.2 to 1.1 eV too low; no alloy or metallic compound was checked, and of magnetic compounds only two oxides, whose O vacancies were 0.3 and 0.9 eV too high."}, "notes": ["It is in a supercell of 64 atoms that repeats every 10.9 Å.", "Only the neutral defect was calculated, though in a crystal with a gap a charged one may cost less."], "values": {"formation_energy_with_its_atom_put_in_its_element_eV": 4.09, "element_as": "Si (space group Fd-3m)", "change_of_net_moment_muB": 0.0}, "measured": ["Measured on Si (Fd-3m): vacancy formation energy 4 eV (high-purity bulk, sealed in hydrogen atmosphere).", "Measured on Si (Fd-3m): vacancy formation energy 3.6 eV (error 0.5 eV)."], "structure": {"origin_choice": 2, "cell": {"a": 5.444}, "sites": [["Si", "8a", 0.125, 0.125, 0.125]], "relaxed_in": "r²SCAN", "starting_structure": "a measured one from the Crystallography Open Database"}, "ground_state": {"method": "r²SCAN", "program": "dft", "energy_above_hull_meV_per_atom": 0, "magnetic_order": "none"}, "notes_on_the_results": {"notes": ["With no atom moved, it would take 4.18 eV in a run without spin, and perhaps less with spin.", "Relaxing moves the nearest atoms: 4 Si by 0.10 Å inwards on average.", "The crystal's gap in r²SCAN is 0.77 eV, and the vacancy leaves 3.9 empty states in it, about 0.5 eV above the valence band.", "A learned potential (PET-OMat) gave DFT its first guess, and found no other low minimum by pushing the atoms around this vacancy.", "The remaining notes are on the crystal's structure and ground state.", "At its size, the gap in r²SCAN is typically 20 to 40% too narrow, by our tests, and can be under half the real one."]}, "run_times": {"this_property": ["The learned potential PET-OMat, relaxations of a supercell with a vacancy (63 atoms, 1 defect position): 32 s on 16 vCPUs (Intel Xeon).", "r²SCAN relaxation in a fixed cell, 2 runs (3×3×3 k-mesh): 79 s (64 atoms, 4 steps) and 1.9 min (63 atoms, 5 steps) on 16 vCPUs (AMD EPYC).", "r²SCAN single point, 4 runs (63 atoms): from 14 s (3×3×3 k-mesh) to 76 s (3×3×3 k-mesh, spin-polarised) on 16 vCPUs, summing to 2.7 min.", "r²SCAN single point (2 atoms, 864 k-points): 1 s on 4 vCPUs (AMD EPYC).", "Together these used 1.7 vCPU-hours.", "Its runs, timed or not, include those on the perfect crystal, but not any shared ones behind its element's energy."]}}